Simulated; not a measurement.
{"formula": "La6CoRu2", "space_group": "P2_1/c", "property": "orbital make-up of the electronic states", "method": {"name": "r²SCAN, with Löwdin's projections of the states", "program": "our DFT code", "known_error": "In our tests on 61 crystals, our DFT code and VASP agreed within 0.05 eV on a centre and 1 point on a share nine times in ten, but another choice of orbitals often changes a share by 10 to 60% of itself, and typically moves a centre by 0.1 eV, or by 0.3 for an early metal's d and 0.7 for a metal's p."}, "notes": ["Our DFT code projects the states on free atoms' orbitals, made orthogonal by Löwdin's method, and our own script averages over energy, so counts and shares are approximate.", "A shell's centre is the mean energy of the middle 80% of its filled states, over all its element's atoms, and its marks are the means around their 10% and 90% points. Its count includes its share of the bonds, so a formally empty shell has one too.", "Energies are from the Fermi level, and states are counted down to −12 eV, or −17 for La 5d. A shell may have gaps between its marks, so its centre is a mean and needn't be a level. Weight in a distant band can pull a mark far out, and the centre too.", "Densities of states are of both spins, and are converged to about 5%, except beside narrow peaks and in dips. Those at the Fermi level are averaged over about 0.1 eV, so beside a steep edge they take in its tail.", "The rest of the states lies in shells that aren't named, such as most elements' outer s, or in no orbital, as between the atoms. Most metals' empty p shells aren't projected on, so their neighbours' counts and shares take in part of that weight.", "The d shell of La is wide enough to take in part of the neighbours' states, so its weight in the filled states and at the Fermi level can be too high.", "The f shell of La is empty in the free atom, so its count is mixed in from other states, and its weight in the filled states and at the Fermi level depends much on the projection.", "The remaining notes are on the crystal's structure and ground state.", "r²SCAN puts the magnetic metals Cr, Fe and Co too low in energy beside many of their compounds, so one that has been made can seem unstable, most of all where that element is among its competing phases."], "caution": "The crystal's structure or ground state is in some doubt; see the notes after the results.", "structure": {"cell": {"a": 6.843, "b": 7.462, "c": 12.371, "beta": 123.16}, "sites": [["La", "4e", 0.0761, 0.0711, 0.2525], ["La", "4e", 0.2434, 0.679, 0.0743], ["La", "4e", 0.3892, 0.1632, 0.0749], ["Co", "2a", 0, 0, 0], ["Ru", "4e", 0.2371, 0.0853, 0.7258]], "relaxed_in": "r²SCAN", "starting_structure": "a calculated one from the Alexandria database"}, "values": {"filled_shells": {"La 5d": {"electrons_per_atom": 2.2, "centre_eV": -1.74, "lower_mark_eV": -2.8, "upper_mark_eV": -0.4}, "La 4f": {"electrons_per_atom": 0.2, "centre_eV": -1.61, "lower_mark_eV": -2.5, "upper_mark_eV": -0.4}, "Co 3d": {"electrons_per_atom": 7.9, "centre_eV": -1.69, "lower_mark_eV": -2.4, "upper_mark_eV": -1.1}, "Ru 4d": {"electrons_per_atom": 7.4, "centre_eV": -2.07, "lower_mark_eV": -2.7, "upper_mark_eV": -1.2}}, "states_at_the_fermi_level_per_eV_per_atom": 0.79, "mean_states_per_eV_per_atom_in_ranges_from_the_fermi_level": {"−1.5 to 0 eV": 0.95, "−0.3 to 0 eV": 0.65, "0 to 0.3 eV": 0.91, "0 to 1.5 eV": 1.23}, "shares_at_the_fermi_level_percent": {"La 5d": 65, "Ru 4d": 9, "La 4f": 6, "Co 3d": 5, "the rest": 16}, "states_at_the_fermi_level_per_eV_per_atom_of_its_element": {"La 5d": 0.77, "La 4f": 0.067, "Co 3d": 0.36, "Ru 4d": 0.3}}, "ground_state": {"method": "r²SCAN", "program": "our DFT code", "energy_above_hull_meV_per_atom": 78, "magnetic_order": "none"}, "notes_on_the_results": {"notes": ["Within 1.5 eV of the Fermi level the density of states, per eV and atom and averaged over about 0.1 eV, is highest (2.00) at the lower end of that range. Within 1.5 eV of the Fermi level it is lowest (0.60) at −0.15 eV.", "The remaining notes are on the crystal's structure and ground state.", "The crystal's relaxation moved far from the starting structure."]}, "run_times": {"this_property": ["Our DFT code, r²SCAN single point with density of states (18 atoms, 100 k-points, 630-point k-mesh for the density of states): 4.4 min on 16 vCPUs (Intel Xeon)."]}}